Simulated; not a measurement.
{"formula": "Cu2P7", "space_group": "C2/m", "property": "point defect", "of": {"defect": "Se on P's site", "site": ["P", "8j", 0.1195, 0.3425, 0.1692]}, "method": {"name": "r²SCAN supercell at one k-point, searched from several starting structures in PBEsol, corrected for its size, and set against HSE06's band edges", "program": "VASP 6.6.1, with our DFT code for the band edges and the permittivity, and pydefect 0.10.1 for the correction"}, "notes": ["Only the nearest neighbours are listed, so longer bonds may be left out."], "caution": "Some of these results are doubtful; see the notes after them.", "values": {"host_band_gap_eV": 1.29, "stable_charges": [1, 0, -1], "transition_levels": [{"charges": "+1/0", "above_valence_band_eV": 0.47, "below_conduction_band_eV": 0.81}, {"charges": "0/-1", "above_valence_band_eV": 0.98, "below_conduction_band_eV": 0.31}], "formation_energy_with_fermi_level_at_valence_band_top_eV": {"+1": 0.44, "0": 0.91, "-1": 1.89}, "formation_energy_with_fermi_level_in_mid_gap_eV": 0.91, "growth_for_these_energies": {"favours_the_defect": "most", "chemical_potentials_from_elements_at_0_K_eV": {"Se": -0.13, "P": -0.08}, "in_equilibrium_with": ["solid PSe from the Materials Project", "solid CuP₂Se from OQMD"]}, "unpaired_electrons": {"+1": 0, "0": 1, "-1": 0}, "capture_of_a_carrier": {"charge_before": 1, "captures": "electron", "zero_phonon_line_eV": 0.81, "relaxation_energy_eV": 0.58, "mean_phonon_energy_meV": 21, "huang_rhys_factor": 27.0, "classical_barrier_to_nonradiative_capture_eV": 0.02, "emission_peak_if_radiative_eV": null, "emission_width_at_300_K_eV": null}}, "structure": {"cell": {"a": 12.646, "b": 7.243, "c": 14.646, "beta": 107.51}, "sites": [["Cu", "4i", 0.0337, 0, 0.3557], ["Cu", "4i", 0.1562, 0, 0.9669], ["Cu", "4i", 0.2813, 0, 0.5732], ["Cu", "4i", 0.3809, 0, 0.2061], ["P", "4i", 0.1042, 0, 0.796], ["P", "4i", 0.2233, 0, 0.4074], ["P", "4i", 0.3462, 0, 0.0442], ["P", "4i", 0.472, 0, 0.6445], ["P", "8j", 0.0192, 0.2538, 0.5781], ["P", "8j", 0.0924, 0.2646, 0.0181], ["P", "8j", 0.1195, 0.3425, 0.1692], ["P", "8j", 0.2017, 0.2422, 0.6225], ["P", "8j", 0.2053, 0.2346, 0.7758]], "relaxed_in": "r²SCAN", "starting_structure": "a calculated one from the Materials Project"}, "ground_state": {"method": "r²SCAN", "program": "our DFT code", "energy_above_hull_meV_per_atom": 0, "magnetic_order": "none"}, "notes_on_the_results": {"notes": ["Charges from +1 to −1 were calculated, in a supercell of 108 atoms whose images lie 12.6 Å apart. There, at one mean-value k-point, away from Γ, VASP relaxed twelve defect structures with PBEsol, and then, with r²SCAN, the best at each charge that the defect held. A relaxation stops, often at its first step in the second functional, once it is predicted to gain under 4 meV more in the first or 8 meV in the second, and that gain is counted. One that runs out of steps may have up to 50 meV left. The size correction (after Kumagai and Oba) uses a static permittivity of 12.8 to 13.3 by axis. Of three sites it is on the one that is lowest at a charge of +1, by 0.32 and 0.38 eV in PBEsol. Its other charges were started only there, and on another site its levels may differ. Of the nine sites that P has, only three were calculated.", "Aligned by the mean electrostatic potential, HSE06's valence-band top lies 0.43 eV below r²SCAN's, and its conduction-band bottom 0.04 eV above r²SCAN's, whose gap is 0.82 eV with the supercell's settings. Unless it is said below, a deep level stays put while those edges move, so its depth changes by that edge's shift.", "At a charge of +1, it has 3 P at 2.32 to 2.46 Å, where P had 3 P at 2.19 to 2.28 Å. At a charge of 0, with one unpaired electron and 44% of the atoms' spin on one P, it has 2 P at 2.27 Å, where P had 3 P at 2.19 to 2.28 Å (of which 1 P is now 3.22 Å away), and lies 0.4 Å off the site. At a charge of −1, it has 2 P at 2.28 Å, where P had 3 P at 2.19 to 2.28 Å (of which 1 P is now 3.61 Å away), and lies 0.8 Å off the site.", "At a charge of +1 the defect can capture an electron from the conduction-band bottom, which frees 0.81 eV. The atoms then move, by 4.2 amu^½ Å in mass-weighted distance, and give 0.58 eV to phonons, so the emission peaks at 0.23 eV. By the forces that set off that motion, the phonons' mean energy is 21 meV, and so the Huang–Rhys factor is 27. That makes the band 0.26 eV wide at half its height in the cold, and 0.42 eV at 300 K. The two states' parabolas cross 0.02 eV up, which is the classical barrier to capture without light. Any error in HSE06's gap passes into these energies. Stiff modes rule the phonons' mean energy, so the Huang–Rhys factor is a lower bound. By these energies so much of what the capture frees goes to phonons that it would hardly give light, so its peak and width are only for information. In our tests in GaN, this method's emission peaks were 0.15 to 0.9 eV too low.", "The remaining notes are on the crystal's structure and ground state.", "At its size, the gap in r²SCAN is typically 20 to 40% too narrow, by our tests, and can be under half the real one."], "on_the_method": {"known_error": "Twenty donors' levels were 0.15 eV from measured ones on average, but the seven deeper than 0.1 eV were 0.4 off and the worst 1.4; formation energies were 0.5 eV off for Schottky and Frenkel pairs, nearly all in halides, and a like calculation of neutral oxygen vacancies was 0.8 eV off."}}, "run_times": {"this_property": ["Our DFT code, r²SCAN single point (36 atoms, 15 k-points): 27 s on 4 vCPUs (Intel Xeon Platinum 8223CL).", "Our DFT code, HSE06 single point with band energies (36 atoms, 30 k-points, bands at 1 k-point): 8.2 min on 32 vCPUs (Intel Xeon).", "Our DFT code, r²SCAN single point with band energies (36 atoms, 32 k-points, bands at 4 k-points): 19 s on 4 vCPUs (AMD EPYC 9R45).", "Our DFT code, r²SCAN DFPT Γ-point phonons, permittivity and Born charges with their ground state (36 atoms, 64 k-points, further k-points of its own for the field's response): 10 min on 16 vCPUs (Intel Xeon 6975P-C).", "pydefect, finite-size charge corrections, 12 runs: 2 to 3 s each on 4 vCPUs, summing to 27 s.", "Its runs, timed or not, include those on the perfect crystal, and any on an element, but not those behind its hull of competing phases."]}}